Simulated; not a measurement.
{"formula": "Ag3Sb4Te8", "space_group": "C2/m", "property": "plasma frequency and Fermi velocity", "method": {"name": "r²SCAN+rVV10", "program": "The DFT code and BoltzTraP2 26.3.1", "known_error": "In our tests on 28 metals, its plasma frequencies missed the measured ones by 13% in the median and were mostly too high, most of all in the magnets Fe and FeSn, at 1.7 and 2.6 times the measured."}, "notes": ["BoltzTraP2 interpolated the bands from 2796 irreducible k-points. The sums over the Fermi surface are at 300 K, without spin–orbit coupling. The plasma frequency is Drude's, unscreened. All electrons are taken to have one mean free path λ, which isn't calculated. Correlations that make electrons heavier are left out."], "values": {"plasma_frequency_eV": 2.86, "rms_fermi_velocity_1e5_m_per_s": 4.48, "resistivity_times_mean_free_path_1e-16_ohm_m2": 29.5, "lowest_plasma_frequency_eV": 2.59, "highest_plasma_frequency_eV": 3.21, "resistivity_times_mean_free_path_along_best_axis_1e-16_ohm_m2": 24.1, "resistivity_times_mean_free_path_along_worst_axis_1e-16_ohm_m2": 34.2}, "structure": {"cell": {"a": 11.987, "b": 12.041, "c": 8.497, "beta": 134.65}, "sites": [["Ag", "2a", 0, 0, 0], ["Ag", "4e", 0.25, 0.25, 0], ["Sb", "2b", 0, 0.5, 0], ["Sb", "2c", 0, 0, 0.5], ["Sb", "4f", 0.25, 0.25, 0.5], ["Te", "4g", 0, 0.246, 0], ["Te", "4h", 0, 0.254, 0.5], ["Te", "4i", 0.248, 0, 0.0053], ["Te", "4i", 0.2525, 0, 0.492]], "relaxed_in": "r²SCAN+rVV10", "starting_structure": "a calculated one from the Alexandria database"}, "ground_state": {"method": "r²SCAN+rVV10", "program": "dft", "energy_above_hull_meV_per_atom": 45, "magnetic_order": "none"}, "notes_on_the_results": {"notes": ["The plasma frequency is 3.21 eV at 6° from a, 2.76 at 6° from the normal to the ab plane and 2.59 along b, with a root mean square of 2.86. On their own k-mesh, these sums have 0.45 states per eV and atom at the Fermi level.", "The resistivity times λ is 24.1 × 10⁻¹⁶ Ω m² at 7° from a, 32.3 at 7° from the normal to the ab plane and 34.2 along b, with a harmonic mean of 29.5."]}, "run_times": {"this_property": ["r²SCAN+rVV10 single point with band energies, 11 runs (15 atoms, 5×5×5 k-mesh): from 19 s (bands at 60 k-points) to 2.4 min (bands at 1,036 k-points) on 16 vCPUs, summing to 14 min.", "BoltzTraP2, band interpolation and Boltzmann transport, 5 runs (15 atoms, 6 bands): from 2 s (60 irreducible k-points) to 48 s (2,796 irreducible k-points) on 4 vCPUs (AMD EPYC), summing to 64 s.", "Together these used 3.7 vCPU-hours."]}}